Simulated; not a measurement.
{"material": "amorphous La₂Hf₂O₇", "defect": "interstitial N", "method": "These results are calculated by density functional theory, in the hybrid HSE06 unless a key names another functional. The film is modelled by 6 periodic cells, with no surface, which were chosen from 8 for a low energy and a wide gap. First the learned potential PET-MAD-S 1.6 quenched them from the melt at about 80 K/ps, with springs to keep hot anions from pairing. r²SCAN then aged each by keeping whichever of over 100 local disturbances lowered it, and r²SCAN+rVV10 relaxed it to zero stress. Plain r²SCAN then relaxed its atoms once more. Each site is a random hollow of a cell. The film only relaxes about the defect, and isn't melted or annealed with it, so an impurity that was there during growth may be bonded otherwise. The search can move the defect by a bond or more, and to another place at each charge. Our plane-wave PAW DFT code relaxed each charge at fixed volume and spin, first in r²SCAN (500 eV) from distorted starts and from the neighbouring charges' structures, and then in HSE06 (450 eV) from the best of those, at Γ. Spin–orbit coupling and zero-point motion are left out. Charged cells have Kumagai and Oba's correction, and vertical levels that of Gake et al., both in our own code, with the film's dielectric constants from perturbation theory in r²SCAN, at Γ in one to three of its cells.", "known_error": "In our tests, mostly on vacancies, H and main-group guests in oxides and nitrides, a site's thermodynamic level in HSE06 moved by 0.05 eV in VASP at the same structures (root mean square), by 0.2 in a cell four times as large, and by 0.2 with 60% more starts, which moved a mean of six sites by 0.1. Most hardly moved, and a few by 1 eV or more. Those starts moved HSE06's vertical levels by 0.4 eV, and formation energies in both HSE06 and r²SCAN by 0.2, apart from two sites in Si₃N₄. Where we compared them, HSE06's gaps of such cells lay from about 1.5 eV under measured ones (SiO₂ and AlN) to about 1 over (Nb₂O₅), so whether a level near an edge is in a real film's gap isn't settled.", "check_against_measurements": "In HSE06, eleven vertical levels in amorphous oxides were 0.9 eV from measured absorption, photoemission and detrapping energies (root mean square), which misses our bar of 0.6, though an absorption also has the attraction that these leave out. The error in a change was 1.2 eV, against 2.1 for predicting none. HSE06's thermodynamic levels in two silicate glasses failed against redox potentials in melts: under 80% of pairs were in order, and changes were worse than predicting none. A melt compensates each charge and these cells don't, and the errors follow the defect's charge, by about 1 eV for each unit.", "definitions": "A level is the Fermi level at which two relaxed charges are equal in energy, whatever barrier lies between them. A vertical level keeps the atoms of its first charge, and has no attraction between electron and hole. Each method's edges are its own highest filled and lowest empty levels of the same cell with nothing added. They can be tail states, and they and the film's own traps can lie on the miscoordinated atoms that a fast quench leaves. U is the level at which a charge gains an electron less that at which it loses one. It is given only at sites where every carrier is on or beside the defect, so its mean needn't be the difference of the mean levels. A carrier counts as spread if under about half of it lies in a sphere of 15 atoms' volume. So small a cell can't hold a shallow, hydrogen-like state. A state with no unpaired electron is spin-restricted. Each method has its own state of each charge, which is the lowest that it found, except that one with a spread carrier has to be 0.7 eV lower to count, and one with a carrier trapped elsewhere 0.5 eV. Charges that weren't tried can be lower, as the film itself can trap further carriers. A bond is any contact within 0.45 Å of the covalent radii's sum that no third atom bridges at over 80°. Formation energies have the Fermi level at the method's own valence edge, and exchange atoms with N₂ molecules. They leave out what the glass itself gained, where undoing the defect shows a gain. An atom's spin or share is that in its Voronoi cell.", "charges_tried": ["+1", "0", "−1", "−2", "−3"], "site": "6 of 6", "place_angstrom": [0.21, 7.04, 7.28], "the_host_cells_atoms_by_number_of_bonds_in_r2scan": {"Hf": {"5": 4, "6": 14, "7": 2}, "La": {"6": 4, "7": 9, "8": 5, "9": 2}, "O": {"2": 1, "3": 21, "4": 42, "5": 6}}, "structure_before_relaxing_made_from_the_r2scan_host": {"lattice_angstrom": [[11.973, 0.012, -0.016], [0.012, 11.508, 0.212], [-0.016, 0.212, 11.864]], "positions_angstrom": {"Hf1": [10.9, 8.78, 0.99], "Hf2": [3.92, 0.86, 1.84], "Hf3": [9.45, 5.46, 1.8], "Hf4": [9.27, 10.2, 3.89], "Hf5": [8.65, 1.18, 5.83], "Hf6": [4.25, 6.59, 11.87], "Hf7": [7.17, 8.14, 1.82], "Hf8": [6.09, 4.37, 1.38], "Hf9": [9.15, 7.22, 5.05], "Hf10": [11.03, 8.84, 9.64], "Hf11": [0.16, 7.12, 3.67], "Hf12": [0.61, 10.91, 2.6], "Hf13": [4.72, 2.57, 11.09], "Hf14": [8.32, 10.14, 11.08], "Hf15": [2.32, 0.95, 8.49], "Hf16": [7.51, 0.7, 1.78], "Hf17": [5.43, 7.11, 8.13], "Hf18": [0.5, 5.85, 0.44], "Hf19": [10.63, 4.83, 9.7], "Hf20": [2.55, 6.43, 5.72], "La21": [7.87, 6.75, 10.68], "La22": [3.52, 3.91, 7.59], "La23": [8.17, 9.4, 7.57], "La24": [10.73, 2.1, 3.0], "La25": [4.81, 10.02, 10.86], "La26": [6.11, 0.85, 8.06], "La27": [2.03, 1.14, 5.18], "La28": [2.38, 4.13, 2.82], "La29": [5.77, 9.95, 4.69], "La30": [3.11, 8.36, 2.64], "La31": [7.88, 4.62, 7.47], "La32": [3.19, 9.53, 7.08], "La33": [0.95, 2.59, 11.42], "La34": [10.92, 1.36, 8.3], "La35": [1.48, 6.65, 9.14], "La36": [11.65, 9.63, 6.37], "La37": [8.36, 2.73, 11.12], "La38": [5.54, 2.18, 4.71], "La39": [11.76, 4.17, 5.85], "La40": [5.72, 6.07, 4.36], "O41": [1.28, 5.56, 4.44], "O42": [7.33, 2.75, 6.08], "O43": [3.36, 7.13, 7.6], "O44": [3.71, 10.76, 5.29], "O45": [0.57, 4.78, 10.4], "O46": [0.65, 4.05, 1.26], "O47": [6.18, 4.0, 3.33], "O48": [9.81, 8.0, 6.74], "O49": [10.39, 4.13, 7.82], "O50": [10.37, 5.54, 11.78], "O51": [1.6, 6.52, 2.13], "O52": [5.59, 8.24, 2.98], "O53": [10.62, 2.73, 10.26], "O54": [3.95, 7.62, 4.88], "O55": [0.37, 1.1, 1.44], "O56": [0.27, 11.3, 4.45], "O57": [4.21, 1.91, 6.73], "O58": [7.97, 4.56, 0.73], "O59": [7.68, 6.02, 5.65], "O60": [5.67, 0.47, 2.84], "O61": [3.89, 11.07, 8.88], "O62": [7.95, 8.91, 4.85], "O63": [5.5, 5.18, 7.59], "O64": [4.57, 0.56, 11.78], "O65": [6.98, 10.54, 9.57], "O66": [6.76, 0.09, 5.89], "O67": [8.96, 8.67, 9.75], "O68": [10.04, 4.19, 3.05], "O69": [8.24, 6.74, 2.93], "O70": [0.88, 0.83, 9.75], "O71": [9.0, 8.17, 0.66], "O72": [8.63, 1.03, 7.84], "O73": [10.56, 8.61, 4.11], "O74": [3.9, 8.3, 0.52], "O75": [3.51, 2.04, 3.46], "O76": [5.0, 4.6, 11.41], "O77": [1.57, 5.28, 7.17], "O78": [6.25, 2.41, 9.78], "O79": [0.03, 8.04, 11.41], "O80": [7.87, 0.39, 11.73], "O81": [1.45, 2.37, 7.29], "O82": [3.27, 2.47, 9.64], "O83": [7.38, 6.99, 8.41], "O84": [0.79, 8.71, 8.48], "O85": [0.81, 2.84, 4.17], "O86": [2.38, 6.3, 11.37], "O87": [0.66, 8.92, 2.25], "O88": [4.34, 5.53, 1.93], "O89": [7.73, 10.12, 2.48], "O90": [8.55, 4.74, 9.77], "O91": [3.21, 2.45, 0.76], "O92": [10.98, 6.78, 9.23], "O93": [10.46, 10.18, 11.24], "O94": [8.55, 0.73, 3.67], "O95": [9.59, 10.79, 5.82], "O96": [1.53, 11.2, 7.26], "O97": [5.04, 7.38, 10.07], "O98": [10.53, 10.5, 2.21], "O99": [6.37, 6.52, 0.77], "O100": [2.69, 10.86, 2.4], "O101": [8.95, 1.99, 1.43], "O102": [11.03, 6.82, 1.89], "O103": [10.78, 6.1, 4.76], "O104": [10.59, 10.38, 8.38], "O105": [6.18, 2.34, 0.9], "O106": [5.63, 8.85, 7.11], "O107": [10.41, 2.08, 5.74], "O108": [6.72, 9.26, 11.9], "O109": [1.3, 8.08, 5.16], "O110": [3.8, 4.85, 5.26], "N111": [0.21, 7.04, 7.28]}}, "gap_in_hse06_ev": 5.37, "gap_in_r2scan_ev": 4.3, "levels": [{"charges": "+1/0", "above_valence_edge_in_hse06_ev": 2.51, "below_conduction_edge_in_hse06_ev": 2.86, "above_valence_edge_in_r2scan_ev": 1.7}, {"charges": "0/−1", "above_valence_edge_in_hse06_ev": 2.64, "below_conduction_edge_in_hse06_ev": 2.73, "above_valence_edge_in_r2scan_ev": 1.94}, {"charges": "−1/−2", "above_valence_edge_in_hse06_ev": 2.84, "below_conduction_edge_in_hse06_ev": 2.53, "above_valence_edge_in_r2scan_ev": 1.85, "notes_on_hse06": ["Here neither charge is the lowest anywhere in the gap."]}, {"charges": "−2/−3", "above_valence_edge_in_hse06_ev": 2.31, "below_conduction_edge_in_hse06_ev": 3.06, "above_valence_edge_in_r2scan_ev": 1.67}, {"charges": "−1/−3", "above_valence_edge_in_hse06_ev": 2.57, "below_conduction_edge_in_hse06_ev": 2.79, "above_valence_edge_in_r2scan_ev": 1.76}, {"charges": "0/−3", "above_valence_edge_in_hse06_ev": 2.59, "below_conduction_edge_in_hse06_ev": 2.77, "above_valence_edge_in_r2scan_ev": 1.82}], "vertical_levels": [{"from_charge": "+1", "to_charge": "0", "above_valence_edge_in_hse06_ev": 3.98, "below_conduction_edge_in_hse06_ev": 1.39}, {"from_charge": "0", "to_charge": "+1", "above_valence_edge_in_hse06_ev": 0.99, "below_conduction_edge_in_hse06_ev": 4.38}, {"from_charge": "0", "to_charge": "−1", "above_valence_edge_in_hse06_ev": 4.12, "below_conduction_edge_in_hse06_ev": 1.24}, {"from_charge": "−1", "to_charge": "0", "above_valence_edge_in_hse06_ev": 0.55, "below_conduction_edge_in_hse06_ev": 4.82}, {"from_charge": "−2", "to_charge": "−1", "above_valence_edge_in_hse06_ev": 0.28, "below_conduction_edge_in_hse06_ev": 5.09}, {"from_charge": "−2", "to_charge": "−3", "above_valence_edge_in_hse06_ev": 3.47, "below_conduction_edge_in_hse06_ev": 1.89}, {"from_charge": "−3", "to_charge": "−2", "above_valence_edge_in_hse06_ev": 1.27, "below_conduction_edge_in_hse06_ev": 4.1}], "u_by_charge_in_hse06_ev": {"0": 0.13, "−1": 0.2, "−2": -0.53}, "states_in_hse06": [{"charge": "+1", "unpaired_electrons": 2, "carriers": "on or beside the defect", "lowest_of_the_charges_tried_at_fermi_levels": "below 2.51 eV", "formation_energy_in_hse06_ev": 0.8, "formation_energy_in_r2scan_ev": 1.42, "correction_included_in_hse06_ev": 0.14, "bonds_of_the_added_N": "O at 1.23, Hf at 2.42, La at 2.60, La at 3.06 Å", "new_bonds_between_anions": ["O84–N111 at 1.23 Å"], "atoms_with_most_spin": [{"atom": "N111", "spin": 1.17}, {"atom": "O84", "spin": 0.64, "from_the_added_atom_angstrom": 1.2, "bonds": "N at 1.23, La at 2.76, La at 3.04 Å"}], "other_minima": [{"uncorrected_energy_over_this_in_hse06_ev": 0.51, "unpaired_electrons": 0}], "unpaired_electrons_tried_in_either_method": [0, 2], "starts": {"HSE06": 2, "r²SCAN": 14}, "largest_force_ev_per_angstrom": 0.044, "relaxed_positions_of_atoms_that_moved_over_0.15_angstrom": {"Hf10": [10.93, 8.84, 9.78], "La32": [3.37, 9.59, 6.99], "La35": [1.58, 6.53, 9.2], "O61": [4.01, 11.17, 8.81], "O72": [8.74, 0.92, 7.86], "O84": [2.34, 9.1, 9.82], "O92": [11.22, 6.87, 9.15], "O104": [10.83, 10.24, 8.39], "N111": [1.28, 9.12, 9.18]}}, {"charge": "0", "unpaired_electrons": 1, "carriers": "on or beside the defect", "lowest_of_the_charges_tried_at_fermi_levels": "above 2.51 eV and below 2.59 eV", "formation_energy_in_hse06_ev": 3.31, "formation_energy_in_r2scan_ev": 3.12, "bonds_of_the_added_N": "O at 1.33, Hf at 2.35, La at 2.42, La at 2.79 Å", "new_bonds_between_anions": ["O84–N111 at 1.33 Å"], "atoms_with_most_spin": [{"atom": "N111", "spin": 0.6}, {"atom": "O84", "spin": 0.28, "from_the_added_atom_angstrom": 1.3, "bonds": "N at 1.33, La at 2.51, La at 3.03 Å"}], "other_minima": [{"uncorrected_energy_over_this_in_hse06_ev": 0.15, "unpaired_electrons": 1}], "unpaired_electrons_tried_in_either_method": [1, 3], "starts": {"HSE06": 2, "r²SCAN": 24}, "largest_force_ev_per_angstrom": 0.042, "relaxed_positions_of_atoms_that_moved_over_0.15_angstrom": {"O61": [4.01, 11.24, 8.84], "O84": [2.17, 9.14, 9.38], "O104": [10.74, 10.31, 8.39], "N111": [1.08, 8.91, 8.64]}}, {"charge": "−1", "unpaired_electrons": 0, "carriers": "on or beside the defect", "formation_energy_in_hse06_ev": 5.94, "formation_energy_in_r2scan_ev": 5.06, "correction_included_in_hse06_ev": 0.01, "bonds_of_the_added_N": "O at 1.48, Hf at 2.17, Hf at 2.24, La at 2.50, La at 2.54 Å", "new_bonds_between_anions": ["O43–N111 at 1.48 Å"], "unpaired_electrons_tried_in_either_method": [0, 2], "starts": {"HSE06": 2, "r²SCAN": 25}, "largest_force_ev_per_angstrom": 0.024, "relaxed_positions_of_atoms_that_moved_over_0.15_angstrom": {"Hf6": [4.24, 6.59, 11.71], "La40": [5.7, 6.03, 4.62], "O43": [3.6, 6.09, 8.72], "O47": [6.05, 4.1, 3.35], "O59": [7.82, 5.94, 5.6], "O63": [5.62, 5.25, 7.14], "O88": [4.24, 5.56, 1.78], "O92": [10.82, 6.76, 9.3], "O97": [5.35, 7.49, 10.14], "N111": [3.36, 7.09, 7.64]}}, {"charge": "−2", "unpaired_electrons": 1, "carriers": "on or beside the defect", "formation_energy_in_hse06_ev": 8.78, "formation_energy_in_r2scan_ev": 6.91, "correction_included_in_hse06_ev": 0.15, "bonds_of_the_added_N": "Hf at 2.15, Hf at 2.15, La at 2.37, La at 2.57 Å", "atoms_with_most_spin": [{"atom": "N111", "spin": 0.73}, {"atom": "O43", "spin": 0.12, "from_the_added_atom_angstrom": 2.5, "bonds": "Hf at 2.19, Hf at 2.22, La at 2.46, La at 2.52 Å"}], "other_minima": [{"uncorrected_energy_over_this_in_hse06_ev": 0.19, "unpaired_electrons": 1}], "unpaired_electrons_tried_in_either_method": [1], "starts": {"HSE06": 2, "r²SCAN": 23}, "largest_force_ev_per_angstrom": 0.028, "relaxed_positions_of_atoms_that_moved_over_0.15_angstrom": {"Hf6": [4.23, 6.48, 11.43], "Hf8": [6.0, 4.49, 1.41], "Hf17": [5.33, 6.99, 8.2], "La22": [3.56, 4.06, 7.64], "La30": [3.18, 8.1, 2.34], "La40": [5.67, 6.02, 4.66], "O43": [3.87, 5.81, 9.34], "O44": [3.8, 10.89, 5.37], "O47": [5.96, 4.11, 3.37], "O54": [3.86, 7.59, 4.73], "O59": [7.81, 5.93, 5.6], "O63": [5.59, 5.23, 7.15], "O74": [3.87, 8.22, 0.24], "O86": [2.25, 6.4, 11.41], "O88": [4.19, 5.58, 1.67], "O97": [5.47, 7.64, 10.13], "O108": [6.72, 9.41, 11.99], "N111": [3.33, 7.29, 7.46]}}, {"charge": "−3", "unpaired_electrons": 0, "lowest_of_the_charges_tried_at_fermi_levels": "above 2.59 eV", "formation_energy_in_hse06_ev": 11.09, "formation_energy_in_r2scan_ev": 8.58, "correction_included_in_hse06_ev": 0.44, "bonds_of_the_added_N": "Hf at 2.06, Hf at 2.10, La at 2.30, La at 2.47 Å", "unpaired_electrons_tried_in_either_method": [0], "starts": {"HSE06": 1, "r²SCAN": 13}, "largest_force_ev_per_angstrom": 0.012, "relaxed_positions_of_atoms_that_moved_over_0.15_angstrom": {"Hf6": [4.24, 6.45, 11.42], "Hf17": [5.21, 6.97, 8.18], "La23": [8.03, 9.22, 7.57], "La30": [3.19, 8.1, 2.33], "La40": [5.64, 5.93, 4.69], "O43": [3.94, 5.71, 9.42], "O44": [3.81, 10.9, 5.31], "O47": [5.96, 4.05, 3.38], "O52": [5.56, 8.4, 2.89], "O54": [3.86, 7.44, 4.57], "O59": [7.81, 5.93, 5.61], "O63": [5.56, 5.23, 7.14], "O74": [3.85, 8.2, 0.22], "O76": [5.14, 4.5, 11.43], "O83": [7.3, 6.87, 8.36], "O88": [4.21, 5.54, 1.68], "O97": [5.42, 7.65, 10.11], "O110": [3.66, 4.77, 5.27], "N111": [3.27, 7.33, 7.43]}}]}